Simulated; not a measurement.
{"formula": "SiSeS", "space_group": "Cmmm", "property": "point defect", "of": {"defect": "P on Si's site"}, "method": {"name": "r²SCAN+rVV10 supercell at one k-point, searched from several starting structures in PBEsol, corrected for its size, and set against HSE06's band edges", "program": "VASP 6.6.1, with our DFT code for the band edges and the permittivity, and pydefect 0.10.1 for the correction"}, "notes": ["Charges from +1 to −1 were calculated, in a supercell of 48 atoms whose images lie 11.0 Å apart. There, at one mean-value k-point, away from Γ, VASP relaxed eleven defect structures with PBEsol, and then, with r²SCAN+rVV10, the best at each charge that the defect held. A relaxation stops, often at its first step in the second functional, once it is predicted to gain under 4 meV more in the first or 8 meV in the second, and that gain is counted. One that runs out of steps may have up to 50 meV left. The size correction (after Kumagai and Oba) uses a static permittivity of 3.8 to 8.2 by axis.", "The remaining notes are on the crystal's structure and ground state.", "The gap in r²SCAN+rVV10 is typically 20 to 30% too narrow, by our tests."], "caution": "Some of these results are doubtful; see the notes after them.", "values": {"host_band_gap_eV": 3.04, "stable_charges": [1, 0, -1], "transition_levels": [{"charges": "+1/0", "above_valence_band_eV": 1.56, "below_conduction_band_eV": 1.48}, {"charges": "0/-1", "above_valence_band_eV": 1.84, "below_conduction_band_eV": 1.2}], "formation_energy_with_fermi_level_at_valence_band_top_eV": {"+1": -0.52, "0": 1.04, "-1": 2.88}, "formation_energy_with_fermi_level_in_mid_gap_eV": 1.0, "growth_for_these_energies": {"favours_the_defect": "most", "chemical_potentials_from_elements_at_0_K_eV": {"P": -0.16, "Si": -1.5}, "in_equilibrium_with": ["the phases into which the crystal would decompose, in its place", "solid SiSe₂ (structure by analogy)", "solid P₂Se₇ (structure by analogy)", "solid P₂Se₃ (structure by analogy)"]}, "unpaired_electrons": {"+1": 0, "0": 1, "-1": 0}, "capture_of_a_carrier": {"charge_before": 0, "captures": "hole", "zero_phonon_line_eV": 1.56, "relaxation_energy_eV": 0.89, "mean_phonon_energy_meV": 26, "huang_rhys_factor": 33.9, "classical_barrier_to_nonradiative_capture_eV": 0.13, "emission_peak_if_radiative_eV": 0.67, "emission_width_at_300_K_eV": 0.53}}, "structure": {"cell": {"a": 9.968, "b": 8.499, "c": 3.508}, "sites": [["Si", "4g", 0.139, 0, 0], ["Se", "4h", 0.2869, 0, 0.5], ["S", "4i", 0, 0.1907, 0]], "relaxed_in": "r²SCAN+rVV10", "starting_structure": "a calculated one from the Alexandria database"}, "ground_state": {"method": "r²SCAN+rVV10", "program": "our DFT code", "energy_above_hull_meV_per_atom": 16, "magnetic_order": "none"}, "notes_on_the_results": {"notes": ["Aligned by the mean electrostatic potential, HSE06's valence-band top lies 0.42 eV below r²SCAN+rVV10's, and its conduction-band bottom 0.21 eV above r²SCAN+rVV10's, whose gap is 2.41 eV with the supercell's settings. Unless it is said below, a deep level stays put while those edges move, so its depth changes by that edge's shift.", "At a charge of +1, it has 2 S at 2.06 Å and 2 Se at 2.23 Å, where Si had 2 S at 2.13 Å and 2 Se at 2.29 Å. At a charge of 0, with one unpaired electron and 77% of the atoms' spin on one Se, one P and one S, it has 2 S at 2.09 to 2.19 Å and 2 Se at 2.31 to 2.51 Å, where Si had 2 S at 2.13 Å and 2 Se at 2.29 Å, and lies 0.4 Å off the site. At a charge of −1, it has 2 S at 2.13 to 2.30 Å and 1 Se at 2.39 Å, where Si had 2 S at 2.13 Å and 2 Se at 2.29 Å (of which 1 Se is now 2.76 Å away), and lies 0.8 Å off the site.", "These energies put the crystal 16 meV per atom above its competing phases of other formulas, which is within the functional's error, so it is taken as level with them, which narrows the chemical potentials' range or fixes them.", "At a charge of 0 the defect can capture a hole from the valence-band top, which frees 1.56 eV. The atoms then move, by 5.8 amu^½ Å in mass-weighted distance, and give 0.89 eV to phonons, so the emission peaks at 0.67 eV. Of that relaxation, 0.04 eV is the correction for the cell's size, mostly for the ions' polarisation beyond it. The motion and its forces are only those within the cell. By the forces that set off that motion, the phonons' mean energy is 26 meV, and so the Huang–Rhys factor is 34. That makes the band 0.36 eV wide at half its height in the cold, and 0.53 eV at 300 K. The two states' parabolas cross 0.13 eV up, which is the classical barrier to capture without light. Any error in HSE06's gap passes into these energies. Stiff modes rule the phonons' mean energy, so the Huang–Rhys factor is a lower bound. In our tests in GaN, this method's emission peaks were 0.15 to 0.9 eV too low.", "With the Fermi level less than 0.52 eV above the valence-band top, or less than 0.16 eV below the conduction-band bottom, its energy is below zero, so it would form until it had pushed the Fermi level back.", "Only the nearest neighbours are listed, so longer bonds may be left out. HSE06 often makes so wide a gap too narrow, by a few tenths of an eV or, in the widest, by over 2 eV, so levels may lie further from one edge or both than is given, and one just inside the true gap may be missed. The edges' error also passes into the formation energies of charged states, and of those with a shallow or localised carrier."], "on_the_method": {"known_error": "Twenty donors' levels were 0.15 eV from measured ones on average, but the seven deeper than 0.1 eV were 0.4 off and the worst 1.4; formation energies were 0.5 eV off for Schottky and Frenkel pairs, nearly all in halides, and a like calculation of neutral oxygen vacancies was 0.8 eV off."}}, "run_times": {"this_property": ["Our DFT code, r²SCAN single point, 2 runs (6 atoms): 6 s (64 k-points) and 10 s (288 k-points) on 4 vCPUs (AMD EPYC).", "Our DFT code, r²SCAN single point with band energies, 2 runs (6 atoms, 64 k-points): 6 s (bands at 11 k-points) and 10 s (bands at 95 k-points) on 4 vCPUs (AMD EPYC).", "Our DFT code, HSE06 single point with band energies (6 atoms, 64 k-points, bands at 2 k-points): 22 s on 16 vCPUs (Intel Xeon).", "Our DFT code, r²SCAN single point with band energies (6 atoms, 128 k-points, bands at 4 k-points): 6 s on 4 vCPUs (Intel Xeon).", "Our DFT code, r²SCAN DFPT Γ-point phonons, permittivity and Born charges with their ground state (6 atoms, 96 k-points, 324-point k-mesh for the density and further k-points of its own for the field's response): 41 s on 16 vCPUs (Intel Xeon).", "pydefect, finite-size charge corrections, 12 runs: 2 s each on 4 vCPUs (AMD EPYC), summing to 24 s.", "Its runs, timed or not, include those on the perfect crystal, and any on an element, but not those behind its hull of competing phases."]}}